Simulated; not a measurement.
{"formula": "LaBi3Te6", "space_group": "P2_1/m", "property": "point defect", "of": {"defect": "Bi on Te's site", "site": ["Te", "2e", 0.1217, 0.25, 0.4759]}, "method": {"name": "DD-RSH-CAM supercell at one k-point, with the atoms held where r²SCAN+rVV10 left them after a search in PBEsol, and corrected for its size", "program": "VASP 6.6.1, with our DFT code for the band gap and the permittivities, and pydefect 0.10.1 for the correction"}, "notes": ["Only the nearest neighbours are listed, so longer bonds may be left out.", "The remaining notes are on the crystal's structure and ground state.", "The ground state's band edges weren't searched for again with spin–orbit coupling, so its gap with that may be too wide. The ground state's two gaps alone don't show whether spin–orbit coupling has inverted the bands.", "Without spin–orbit coupling, the gap in r²SCAN+rVV10 of a compound of Pb, Bi or Po can be far wider than the real one, as it is in PbTe and Bi₂Te₃.", "With spin–orbit coupling a gap in r²SCAN+rVV10 is usually too narrow, unless the bands are inverted, so it needn't be nearer the real one than the gap without."], "caution": "Some of these results are doubtful; see the notes after them.", "values": {"host_band_gap_eV": 1.07, "stable_charges": null, "transition_levels": null}, "structure": {"cell": {"a": 13.141, "b": 4.403, "c": 13.132, "beta": 110.34}, "sites": [["La", "2e", 0.1959, 0.25, 0.0437], ["Bi", "2e", 0.3423, 0.25, 0.4501], ["Bi", "2e", 0.6028, 0.25, 0.1483], ["Bi", "2e", 0.9598, 0.25, 0.6953], ["Te", "2e", 0.1217, 0.25, 0.4759], ["Te", "2e", 0.2342, 0.25, 0.8005], ["Te", "2e", 0.5626, 0.25, 0.3862], ["Te", "2e", 0.6011, 0.25, 0.9201], ["Te", "2e", 0.7577, 0.25, 0.7478], ["Te", "2e", 0.9721, 0.25, 0.1081]], "relaxed_in": "r²SCAN+rVV10", "starting_structure": "a calculated one from the Alexandria database"}, "ground_state": {"method": "r²SCAN+rVV10", "program": "our DFT code", "energy_above_hull_meV_per_atom": 27, "magnetic_order": "none"}, "notes_on_the_results": {"notes": ["Those differ slightly, which adds to the error of any difference between the runs, and can by itself fail a check.", "Charges from +1 to −1 were calculated, in a supercell of 60 atoms whose images lie 13.1 Å apart. There, at one mean-value k-point, away from Γ, VASP relaxed eleven defect structures with PBEsol, and then, with r²SCAN+rVV10, the best at each charge that the defect held. A relaxation stops, often at its first step in the second functional, once it is predicted to gain under 4 meV more in the first or 8 meV in the second, and that gain is counted. One that runs out of steps may have up to 50 meV left. The size correction (after Kumagai and Oba) uses a static permittivity of 25 to 43 by axis. Of three sites it is on the one that is lowest at a charge of −1, by 0.26 and 0.73 eV in PBEsol. Its other charges were started only there, and on another site its levels may differ. Of the six sites that Te has, only three were calculated.", "VASP then ran DD-RSH-CAM on three of the defect's structures and on the perfect cell, with the atoms held. Those are the states that were stable in r²SCAN or might become so, and the hybrid hasn't tested any other charge. The valence-band top is the perfect cell's highest level, moved by r²SCAN's step from its k-point to the true top, and the gap of 1.1 eV is DD-RSH-CAM's by our DFT code. These values leave out spin–orbit coupling, which narrows the ground state's gap by 0.79 eV. DD-RSH-CAM's share of exact exchange falls from 100% at short range to 6% at long range, which is the inverse of the crystal's electronic permittivity, and is half way between at 0.4 Å.", "A carrier is widely spread in the hybrid. In so small a cell its exchange with itself and the size correction then make its level too deep, so that isn't settled.", "A charge of +1 isn't counted, since its last carriers are probably the band's own, which only so small a cell holds near the defect.", "As the Fermi level rises through the gap, the defect's charge seems to go from +1 to −1. (+1/−1) isn't settled, and came out 0.10 eV above the valence-band top and 0.97 eV below the conduction-band bottom. It takes more than one electron at once, but there the charge 0 lies 0.09 eV higher by a hydrogen-like estimate, so near that a negative U isn't shown.", "Counting from the valence-band top, the study from r²SCAN+rVV10's energies, in HSE06's gap of 1.1 eV, has (0/−1) shallow, under 0.01 eV from the valence-band top by a hydrogen-like model.", "At a charge of −1, it has 3 Bi at 3.05 to 3.09 Å, where Te had 3 Bi at 3.03 to 3.06 Å, and lies 0.3 Å off the site. At a charge of +1, it has 3 Bi at 3.11 to 3.16 Å and 2 Te at 3.59 to 3.78 Å, where Te had 3 Bi at 3.03 to 3.06 Å, and lies 0.3 Å off the site.", "In DD-RSH-CAM some of the charge is in a band at a charge of 0, so that state is left out.", "At a charge of +1 a carrier has a wide orbital, which in so small a cell gains up to 0.10 eV too much by exchange with itself, so it may be bound that much less.", "These further numbers aren't settled. A state at a charge of 0 isn't counted, since some of the charge is in a band. If it is counted, then by DD-RSH-CAM's own states, at +1, 0 and −1, (+1/0) lies 0.06 eV above the valence-band top, and (0/−1) lies 0.15 eV above the valence-band top. The energy of so spread a hole depends on the cell. At its one k-point, the perfect crystal's highest filled level lies 0.16 eV below the valence-band top, and the hole gains up to 0.10 eV by exchange with itself."], "on_the_method": {"known_error": "This sort of defect wasn't checked systematically, but donors' levels deeper than 0.1 eV were 0.4 eV from measured ones on average, and anion vacancies' 0.2 eV."}}, "run_times": {"this_property": ["Our DFT code, r²SCAN DFPT permittivity and Born charges with their ground state (20 atoms, 36 k-points, 256-point k-mesh for the field's response in a reduced basis): 14 min on 16 vCPUs (AMD EPYC).", "Our DFT code, RPA@r²SCAN dielectric matrix at one q-point with its ground state (20 atoms, 2 k-points, 2,972 empty bands, 100 eV screening cutoff): 4.3 min on 16 vCPUs (AMD EPYC).", "Our DFT code, DD-RSH-CAM single point (20 atoms, 18 k-points): 7.7 min on 32 vCPUs (Intel Xeon).", "Our DFT code, DD-RSH-CAM's screened stand-in single point with band energies (20 atoms, 18 k-points, bands at 5 k-points): 6.1 min on 32 vCPUs (Intel Xeon).", "Our DFT code, r²SCAN single point (20 atoms, 18 k-points): 17 s on 4 vCPUs (AMD EPYC).", "Our DFT code, r²SCAN single point (20 atoms, 56 k-points): 16 s on 16 vCPUs (AMD EPYC).", "Our DFT code, r²SCAN single point with band energies, 4 runs (20 atoms): from 13 s (36 k-points, bands at 4 k-points) to 28 s (18 k-points, bands at 45 k-points) on 16 vCPUs (AMD EPYC), summing to 90 s.", "Our DFT code, HSE06 single point with band energies (20 atoms, 18 k-points, bands at 3 k-points): 6.2 min on 32 vCPUs (AMD EPYC).", "Our DFT code, r²SCAN DFPT Γ-point phonons, permittivity and Born charges with their ground state (20 atoms, 36 k-points, 256-point k-mesh for the field's response in a reduced basis): 54 min on 16 vCPUs (AMD EPYC).", "Our DFT code, r²SCAN DFPT permittivity and Born charges with their ground state (20 atoms, 140 k-points, further k-points of its own for the field's response): 6.6 min on 16 vCPUs (AMD EPYC).", "pydefect, finite-size charge corrections, 13 runs: 2 to 3 s each on 4 vCPUs (Intel Xeon), summing to 28 s.", "Its runs, timed or not, include those on the perfect crystal, and the semilocal search for the defect's structures."]}}